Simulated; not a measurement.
{"formula": "AlMoO4", "space_group": "Cmmm", "property": "Raman spectrum", "method": {"name": "harmonic modes at Γ, from force constants by displacements in r²SCAN+U", "program": "The DFT code, with our own scripts for the modes and their symmetries", "known_error": "In our tests on 11 magnets with a gap, ten of them with a U, half of 62 measured Raman lines were met within 1.2%, and nine in ten within 3.8%."}, "notes": ["Only a few kinds of bond are examined in naming a mode's motion, so it may also stretch others.", "Scattering by magnons is left out.", "The remaining notes are on the crystal's structure and ground state.", "The gap in r²SCAN+U may be too narrow, but a U on Mo or W can also open a gap in a crystal that is really a metal.", "r²SCAN+U can choose the wrong magnetic order, or give one to a crystal that really has none.", "A U can give moments to a compound with one d electron that really has none, as it does the metal SrVO₃, and VO₂, whose ions really pair."], "caution": "The crystal's structure or ground state is in some doubt; see the notes after the results.", "values": {"lines_allowed_by_symmetry": 6, "strongest_line_cm-1": null, "strongest_line_percent_of_area": null, "strongest_line_efficiency_1e-9_per_cm_per_sr": null, "total_efficiency_1e-9_per_cm_per_sr": null, "lines": [{"frequency_cm-1": 167, "symmetry": "B1g", "kinetic_energy_and_motion": "O 100%"}, {"frequency_cm-1": 396, "symmetry": "B2g", "kinetic_energy_and_motion": "O 100%; stretches Al–O"}, {"frequency_cm-1": 472, "symmetry": "B1g", "kinetic_energy_and_motion": "O 100%"}, {"frequency_cm-1": 539, "symmetry": "B3g", "kinetic_energy_and_motion": "O 100%; stretches Mo–O"}, {"frequency_cm-1": 604, "symmetry": "Ag", "kinetic_energy_and_motion": "O 100%; stretches Mo–O and Al–O"}, {"frequency_cm-1": 851, "symmetry": "Ag", "kinetic_energy_and_motion": "O 100%; stretches Mo–O and Al–O"}], "optical_modes_by_where_symmetry_allows_them": {"Raman": "2Ag + 2B1g + B2g + B3g", "infrared": "3B1u + 3B2u + 3B3u"}}, "structure": {"cell": {"a": 6.29, "b": 6.439, "c": 2.964}, "sites": [["Al", "2a", 0, 0, 0], ["Mo", "2c", 0.5, 0, 0.5], ["O", "4h", 0.1978, 0, 0.5], ["O", "4i", 0, 0.2914, 0]], "relaxed_in": "r²SCAN+U (U = 2.7 eV on Mo)", "starting_structure": "a calculated one from the Alexandria database"}, "ground_state": {"method": "r²SCAN+U", "program": "dft", "energy_above_hull_meV_per_atom": 23, "magnetic_order": "antiferromagnetic"}, "notes_on_the_results": {"notes": ["The lines' areas aren't calculated. The DFT code gives a magnet's only in a GGA, and in PBEsol without a U this one has no gap, or almost none.", "A separate calculation of its harmonic spectrum, by frozen waves, found no imaginary mode at its own wavevectors.", "The remaining notes are on the crystal's structure and ground state.", "A U works against bonds between atoms of Mo or W, and favours moments in their place. In this crystal, atoms of Mo or W have moments, and their polyhedra share edges or faces. Not all such neighbours really bond. But if these do, their moments, their couplings and the gap may be false, and a form with shorter bonds may be more stable. An oxide may also seem much more stable than it is: of 36 with such moments, the U lowered the energy above the hull in 28, and by over 100 meV per atom in 11."]}, "run_times": {"this_property": ["r²SCAN+U finite-difference Γ-point phonons with their ground state (12 atoms, 144 k-points, spin-polarised): 2.8 min on 16 vCPUs (AMD EPYC).", "PBEsol single point (12 atoms, 72 k-points, spin-polarised): 7 s on 4 vCPUs (AMD EPYC).", "Together these used 44 vCPU-minutes."]}}